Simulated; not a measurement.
{"formula": "ZnMnAl4Se8", "space_group": "P-4", "property": "infrared spectrum", "method": {"name": "r²SCAN+rVV10, from the harmonic vibrations at Γ and the Born charges, with those charges from Berry phases, and with the electronic permittivity in HSE06", "program": "dft", "known_error": "In our tests of r²SCAN on 200 measured infrared and Raman lines of 41 crystals, half of the frequencies were within 1.6% and nine in ten within 7%, soft ones worst, but no intensity was compared with a measurement; none of those tests was on a magnet."}, "notes": ["In our tests HSE06's electronic permittivity was 5% below the measured one in MnO, and 7 to 25% below PBEsol+U's in four oxides.", "By symmetry, the optical modes are 7A, seen in Raman spectra alone; and 10B + 11E, seen in both Raman and infrared spectra.", "Only a few kinds of bond are examined in naming a mode's motion, so it may also stretch others.", "The magnetic order has less symmetry than the atoms, and the modes are averaged over its domains, so any splitting that it causes is left out.", "The lines are at their harmonic, transverse frequencies. Stability away from Γ wasn't calculated. Intensities are areas, averaged over directions and for a mole of the formula as it's written. A relative one has the largest as 100, and is null where symmetry forbids the line. Brackets give the direction of the field that is absorbed. Only the main shares of the kinetic energy are given.", "The remaining notes are on the crystal's structure and ground state.", "Without a U, the gap in r²SCAN+rVV10 of a compound with moments on an open d shell can be several times too narrow.", "r²SCAN+rVV10 can choose the wrong magnetic order, or give one to a crystal that really has none."], "caution": "Some of these results are doubtful; see the notes after them.", "structure": {"cell": {"a": 5.595, "c": 10.819}, "sites": [["Zn", "1a", 0, 0, 0], ["Mn", "1d", 0.5, 0.5, 0.5], ["Al", "1b", 0, 0, 0.5], ["Al", "1c", 0.5, 0.5, 0], ["Al", "2g", 0, 0.5, 0.2479], ["Se", "4h", 0.2334, 0.2468, 0.6348], ["Se", "4h", 0.2481, 0.7372, 0.8689]], "relaxed_in": "r²SCAN+rVV10", "starting_structure": "a calculated one, made by putting other elements into a structure from the Materials Project or the Crystallography Open Database and relaxing it with the learned potential PET-OMat"}, "values": {"infrared_active_lines": 21, "strongest_line_cm-1": 370, "its_intensity_km_per_mol": 1121, "total_intensity_km_per_mol": 4148, "highest_polar_longitudinal_frequency_cm-1": 402, "lines": [{"frequency_cm-1": 65, "symmetry": "E (⊥ c)", "relative_intensity": 0, "raman_active": true, "kinetic_energy": "Se 60%, Mn 21%"}, {"frequency_cm-1": 78, "symmetry": "B (∥ c)", "relative_intensity": 0, "raman_active": true, "kinetic_energy": "Se 52%, Zn 26%, Mn 21%"}, {"frequency_cm-1": 79, "symmetry": "E (⊥ c)", "relative_intensity": 1, "raman_active": true, "kinetic_energy": "Se 75%"}, {"frequency_cm-1": 85, "symmetry": "E (⊥ c)", "relative_intensity": 1, "raman_active": true, "kinetic_energy": "Se 78%"}, {"frequency_cm-1": 100, "symmetry": "E (⊥ c)", "relative_intensity": 0, "raman_active": true, "kinetic_energy": "Se 80%, Al 18%"}, {"frequency_cm-1": 100, "symmetry": "B (∥ c)", "relative_intensity": 0, "raman_active": true, "kinetic_energy": "Se 75%"}, {"frequency_cm-1": 104, "symmetry": "B (∥ c)", "relative_intensity": 0, "raman_active": true, "kinetic_energy": "Se 57%, Zn 17%"}, {"frequency_cm-1": 114, "symmetry": "A", "relative_intensity": null, "raman_active": true, "kinetic_energy": "Se 92%"}, {"frequency_cm-1": 125, "symmetry": "E (⊥ c)", "relative_intensity": 0, "raman_active": true, "kinetic_energy": "Se 75%, Al 18%"}, {"frequency_cm-1": 134, "symmetry": "B (∥ c)", "relative_intensity": 4, "raman_active": true, "kinetic_energy": "Se 87%"}, {"frequency_cm-1": 139, "symmetry": "A", "relative_intensity": null, "raman_active": true, "kinetic_energy": "Se 100%"}, {"frequency_cm-1": 148, "symmetry": "A", "relative_intensity": null, "raman_active": true, "kinetic_energy": "Se 90%"}, {"frequency_cm-1": 184, "symmetry": "B (∥ c)", "relative_intensity": 0, "raman_active": true, "kinetic_energy": "Se 91%"}, {"frequency_cm-1": 186, "symmetry": "A", "relative_intensity": null, "raman_active": true, "kinetic_energy": "Se 100%"}, {"frequency_cm-1": 194, "symmetry": "E (⊥ c)", "relative_intensity": 19, "raman_active": true, "kinetic_energy": "Zn 50%, Se 49%", "motion": "stretches Zn–Se"}, {"frequency_cm-1": 206, "symmetry": "A", "relative_intensity": null, "raman_active": true, "kinetic_energy": "Se 100%"}, {"frequency_cm-1": 213, "symmetry": "A", "relative_intensity": null, "raman_active": true, "kinetic_energy": "Se 100%"}, {"frequency_cm-1": 214, "symmetry": "B (∥ c)", "relative_intensity": 8, "raman_active": true, "kinetic_energy": "Se 62%, Zn 37%", "motion": "stretches Zn–Se"}, {"frequency_cm-1": 222, "symmetry": "E (⊥ c)", "relative_intensity": 18, "raman_active": true, "kinetic_energy": "Mn 60%, Se 39%"}, {"frequency_cm-1": 237, "symmetry": "B (∥ c)", "relative_intensity": 8, "raman_active": true, "kinetic_energy": "Se 50%, Mn 49%"}, {"frequency_cm-1": 322, "symmetry": "B (∥ c)", "relative_intensity": 98, "raman_active": true, "kinetic_energy": "Al 75%, Se 25%", "motion": "stretches Al–Se"}, {"frequency_cm-1": 332, "symmetry": "E (⊥ c)", "relative_intensity": 6, "raman_active": true, "kinetic_energy": "Al 75%, Se 25%", "motion": "stretches Al–Se"}, {"frequency_cm-1": 339, "symmetry": "E (⊥ c)", "relative_intensity": 94, "raman_active": true, "kinetic_energy": "Al 78%, Se 22%", "motion": "stretches Al–Se"}, {"frequency_cm-1": 360, "symmetry": "A", "relative_intensity": null, "raman_active": true, "kinetic_energy": "Al 81%, Se 19%", "motion": "stretches Al–Se"}, {"frequency_cm-1": 370, "symmetry": "E (⊥ c)", "relative_intensity": 100, "raman_active": true, "kinetic_energy": "Al 86%", "motion": "stretches Al–Se"}, {"frequency_cm-1": 377, "symmetry": "B (∥ c)", "relative_intensity": 10, "raman_active": true, "kinetic_energy": "Al 88%", "motion": "stretches Al–Se"}, {"frequency_cm-1": 387, "symmetry": "B (∥ c)", "relative_intensity": 0, "raman_active": true, "kinetic_energy": "Al 80%, Se 18%", "motion": "stretches Al–Se"}, {"frequency_cm-1": 395, "symmetry": "E (⊥ c)", "relative_intensity": 0, "raman_active": true, "kinetic_energy": "Al 88%", "motion": "stretches Al–Se"}]}, "ground_state": {"method": "r²SCAN+rVV10", "program": "dft", "energy_above_hull_meV_per_atom": 1, "magnetic_order": "antiferromagnetic"}, "notes_on_the_results": {"notes": ["The second strongest line, at 322 cm⁻¹, is 98% as strong as the strongest, so a small error could make them change places.", "The Born charges, as means over directions and each element's atoms, are 2.07 for Zn, 1.83 for Mn, 2.51 for Al and −1.74 for Se. A line's dipole needn't follow from the mean Born charges, since their principal values run from −2.28 to −0.93 for Se."]}, "run_times": {"this_property": ["r²SCAN+rVV10 finite-difference Γ-point phonons with their ground state (28 atoms, 24 k-points, spin-polarised): 14 min on 16 vCPUs (AMD EPYC).", "r²SCAN+rVV10 single point with Berry-phase polarisation, 43 runs (28 atoms, 54 k-points, spin-polarised): 48 s to 3.1 min each on 16 vCPUs, summing to 74 min.", "HSE06 single point (28 atoms, 12 k-points, spin-polarised): 74 s on 16 vCPUs (Intel Xeon).", "HSE06 DFPT permittivity and Born charges with their ground state (28 atoms, 12 k-points, further k-points of its own for the field's response, spin-polarised): 55 min on 32 vCPUs (Intel Xeon).", "Together these used 53 vCPU-hours."]}}